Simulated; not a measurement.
{"formula": "BaIrF6", "space_group": "R-3", "property": "magnetic ground state among collinear orders", "method": {"name": "r²SCAN", "program": "The DFT code, and the DFT code for spin–orbit coupling, in r²SCAN's locally collinear form", "known_error": "On insulators without a U in our tests, it told rightly whether a magnet has a net moment or is an antiferromagnet in 124 of 135, missed measured ordered moments by 0.4 μB on average, and gave an order to 9 of 22 that really have none. Its competing phases and elements may have used any of our builds. Put on one zero, their energies agreed within 0.13 meV per atom in nine of ten, but about one magnetic run in fifty ended in another state."}, "notes": ["The moments are spins alone, and a site's is that within a sphere whose radius is about 0.4 of its atom's shortest bond. That holds only a third to three quarters of a 4d or 5d ion's spin.", "The values with spin–orbit coupling rest on a further run, with no atom moved and the spins started along c. All the others leave it out.", "A crystal with this formula and space group has been made, but this one began from another, predicted structure, and needn't have the same arrangement of atoms.", "The magnetic orders were compared without spin–orbit coupling, which is strong on Ir, and can change which is lowest."], "caution": "Some of these results are doubtful; see the notes after them.", "values": {"magnetic_order": "ferromagnetic", "kind_of_order_is_decided_in_this_method": false, "net_moment_μB_per_formula_unit": 1.0, "magnetisation_T": 0.089, "site_moments_μB": {"Ir": 0.52, "F": 0.04}, "with_spin_orbit": {"sizes_of_spin_moments_μB": {"Ir": 0.07}, "net_spin_moment_μB_per_formula_unit": 0.15}, "without_it_on_the_same_k_points": {"sizes_of_spin_moments_μB": {"Ir": 0.52}, "net_spin_moment_μB_per_formula_unit": 1.0}, "list_of_orders": [{"order": "parallel spins", "energy_meV_per_magnetic_atom": 0}, {"order": "spins opposed in 2/3 of the Ir–Ir pairs at 5.42 Å and 1/3 at 6.04 Å", "energy_meV_per_magnetic_atom": 0.1}, {"order": "spins opposed in 2/3 of the Ir–Ir pairs at 5.42 Å and 2/3 at 6.04 Å", "energy_meV_per_magnetic_atom": 0.1}, {"order": "spins opposed in none of the Ir–Ir pairs at 5.42 Å and all at 6.04 Å", "energy_meV_per_magnetic_atom": 0.2}]}, "structure": {"cell": {"a": 5.422, "c": 15.48}, "sites": [["Ba", "3a", 0, 0, 0], ["Ir", "3b", 0, 0, 0.5], ["F", "18f", 0.0168, 0.4225, 0.0917]], "relaxed_in": "r²SCAN", "starting_structure": "a calculated one from the Alexandria database"}, "ground_state": {"method": "r²SCAN", "program": "The DFT code, and the DFT code for spin–orbit coupling, in r²SCAN's locally collinear form", "energy_above_hull_meV_per_atom": 68}, "notes_on_the_results": {"notes": ["By their coarse meshes of k-points, the list's energies can be several meV off.", "The lowest orders that were compared lie within 1 meV per magnetic atom of each other, so in this method the crystal would order only below about 10 K, if at all, unless other pairs of spins couple more strongly.", "The crystal lies 68 meV per atom above another structure of this formula, a measured one (COD 2016268) in space group R-3 too but with its atoms arranged differently.", "The magnetic order is undecided, since the lowest states are too close to rank with confidence. One of them has opposed spins and no net moment, and the values are for another.", "This is the lowest state found from five collinear starts. The list's distances and energies, per Ir, are from rougher runs with fewer k-points, on the structure relaxed from parallel spins. With the full k-points, and relaxed only where that promised a gain, the best other state lies 0.1 meV per Ir higher. The gap depends on the order: in r²SCAN and on the same k-points, another state, with opposed spins and no net moment, has a gap that is 0.12 eV wider. The list leaves out the state without moments, which lies at +315.", "Without a U, the gap in r²SCAN of a compound with moments on an open d shell can be several times too narrow.", "The two runs' gaps are 0.73 eV with the coupling and 0.47 eV without it, and the gap that is given adds that change to the ground state's own.", "With spin–orbit coupling, Ir's spin density can point many ways within each atom, and r²SCAN has no unique form for that. The run with it takes the locally collinear form, which follows the spin's direction at each point. The gap and Ir's spin can depend strongly on that choice, and on the code. The projected form, which is the DFT code's default and takes only the spin along one axis, tends to give narrower gaps, and the multicollinear form wider ones. None is known to be the most accurate.", "The integral of the spin density's size, whatever its direction, is 1.08 μB per formula unit with the coupling and 1.08 without it."]}}